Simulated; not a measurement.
{"material": "amorphous Hf₀.₆Y₀.₄O₁.₈ on 4H-SiC", "family": "amorphous insulators on GaN and silicon carbide", "design": {"channel": "4H-SiC", "host": "Hf", "guest": "Y", "share": 0.4, "nitrogen": 0}, "what": "one periodic stack of amorphous Hf₀.₆Y₀.₄O₁.₈ and 4H-SiC(0001), with two interfaces", "formula": "Hf21Y14C120H24O75Si120", "method": "Quenched from the melt with the learned potential PET-MAD, and partly relaxed in r²SCAN with the channel's inner planes held. The barriers use this stack's line-up, HSE06 edges for the channel, and dielectric-dependent PBE0 edges for the vibrating glass. The channel is two mirrored halves, whose backs are capped with hydrogen and face each other across a gap.", "check_against_measurements": {"summary": "Barriers for holes were compared with 18 photoemission values from three groups, mostly of simple oxides on GaN. A change of insulator within one group's values was 0.63 eV off, against 1.03 eV for predicting no change, but among the metal oxides alone it was hardly better than predicting no change. Barriers for electrons failed the same check (1.6 eV off, no better than no change), and oxynitrides, the interface's own dipole and the other properties are unchecked.", "properties": {"barrier for holes": {"bar": "missed, with an error in a change of 0.63 eV, where 0.5 was allowed and predicting no change gives 1.03", "least_change_taken_as_resolved": "0.65 eV"}}, "failed": {"barrier for electrons": "an error in a change of 1.63 eV, against a bar of 0.50 and 1.60 for predicting no change"}}, "known_limit": "Against 12 measured cases on GaN and SiC, ten of this method's conduction edges were within about 0.8 eV, as often high as low. MgO's was about 3 eV too low, and that of an oxide of Al and Ti 1.5 eV too high. So a change in the barrier for electrons between insulators was no better than predicting none.", "caveats": ["By our own rule, a cell is partly crystallised if its cations' strongest Bragg peak is over half a perfect crystal's. Glassy ones have 0.15 to 0.4 of it, and some lie between.", "The hybrid's gaps of these glasses can miss those of real films by about 2 eV either way. Silica's is 9.9 eV against a measured 8.9 (Afanas'ev and Stesmans, 2000), and MgO's barriers on GaN are 2.3 eV for holes and 0.1 for electrons, against a measured 1.2 and 2.8 (Supardan and colleagues, 2019)."], "against_photoemission": "This very pair wasn't compared. In the check's HfO₂ on 4H-SiC, the insulator's conduction edge over the channel's valence edge is 0.23 eV above one group's measured value, and the barrier for holes is 0.57 eV above one group's measured value. This design may miss by another amount.", "quench_ps": 13.8, "partly_crystallised": false, "strongest_bragg_peak_of_the_cations": 0.243, "barriers_ev": {"electrons": 0.381, "holes": 2.699}, "r2scan_gap_at_one_k_point_ev": 2.728, "largest_force_left_ev_angstrom": 0.25, "structure_from_learned_potential": {"lattice_angstrom": [[9.228, 5.328, 0.0], [-9.228, 5.328, 0.0], [0.0, 0.0, 44.496]], "sites_fractional": [["Si", 0.0006, 0.5013, 0.6166], ["Si", 0.1595, 0.829, 0.6166], ["Si", 0.9984, 0.0031, 0.6181], ["Si", 0.1671, 0.3373, 0.6165], ["Si", 0.3341, 0.6743, 0.6159], ["Si", 0.3365, 0.1727, 0.6175], ["Si", 0.4978, 0.506, 0.6164], ["Si", 0.6641, 0.8395, 0.6167], ["Si", 0.4952, 0.0042, 0.6136], ["Si", 0.6705, 0.3389, 0.6162], ["Si", 0.8329, 0.6703, 0.6152], ["Si", 0.8232, 0.1644, 0.6159], ["C", 0.165, 0.6674, 0.6017], ["C", 0.326, 0.0006, 0.6022], ["C", 0.1668, 0.1695, 0.6035], ["C", 0.3315, 0.5038, 0.602], ["C", 0.5002, 0.8381, 0.6011], ["C", 0.5016, 0.3389, 0.6026], ["C", 0.6654, 0.6718, 0.6028], ["C", 0.8324, 0.0024, 0.6025], ["C", 0.6641, 0.1706, 0.6008], ["C", 0.8358, 0.5046, 0.6017], ["C", 0.9983, 0.8375, 0.6022], ["C", 0.9962, 0.3318, 0.6031], ["Si", 0.1662, 0.6668, 0.5594], ["Si", 0.3313, 0.9999, 0.5596], ["Si", 0.1666, 0.1669, 0.5601], ["Si", 0.3328, 0.5003, 0.5595], ["Si", 0.5002, 0.8339, 0.5591], ["Si", 0.5001, 0.3342, 0.5598], ["Si", 0.6663, 0.6676, 0.5597], ["Si", 0.8333, 0.0002, 0.5597], ["Si", 0.6666, 0.1676, 0.5589], ["Si", 0.834, 0.5008, 0.5594], ["Si", 0.9999, 0.8345, 0.5596], ["Si", 0.9993, 0.3329, 0.5598], ["C", 0.1667, 0.5, 0.5453], ["C", 0.3333, 0.8333, 0.5453], ["C", 0.1667, 1.0, 0.5453], ["C", 0.3333, 0.3333, 0.5453], ["C", 0.5, 0.6667, 0.5453], ["C", 0.5, 0.1667, 0.5453], ["C", 0.6667, 0.5, 0.5453], ["C", 0.8333, 0.8333, 0.5453], ["C", 0.6667, 1.0, 0.5453], ["C", 0.8333, 0.3333, 0.5453], ["C", 0.0, 0.6667, 0.5453], ["C", 0.0, 0.1667, 0.5453], ["Si", 0.1667, 0.5, 0.5027], ["Si", 0.3333, 0.8333, 0.5027], ["Si", 0.1667, 1.0, 0.5027], ["Si", 0.3333, 0.3333, 0.5027], ["Si", 0.5, 0.6667, 0.5027], ["Si", 0.5, 0.1667, 0.5027], ["Si", 0.6667, 0.5, 0.5027], ["Si", 0.8333, 0.8333, 0.5027], ["Si", 0.6667, 1.0, 0.5027], ["Si", 0.8333, 0.3333, 0.5027], ["Si", 0.0, 0.6667, 0.5027], ["Si", 0.0, 0.1667, 0.5027], ["C", 0.1667, 0.6667, 0.4885], ["C", 0.3333, 0.0, 0.4885], ["C", 0.1667, 0.1667, 0.4885], ["C", 0.3333, 0.5, 0.4885], ["C", 0.5, 0.8333, 0.4885], ["C", 0.5, 0.3333, 0.4885], ["C", 0.6667, 0.6667, 0.4885], ["C", 0.8333, 0.0, 0.4885], ["C", 0.6667, 0.1667, 0.4885], ["C", 0.8333, 0.5, 0.4885], ["C", 0.0, 0.8333, 0.4885], ["C", 0.0, 0.3333, 0.4885], ["Si", 0.1667, 0.6667, 0.4461], ["Si", 0.3333, 0.0, 0.4461], ["Si", 0.1667, 0.1667, 0.4461], ["Si", 0.3333, 0.5, 0.4461], ["Si", 0.5, 0.8333, 0.4461], ["Si", 0.5, 0.3333, 0.4461], ["Si", 0.6667, 0.6667, 0.4461], ["Si", 0.8333, 0.0, 0.4461], ["Si", 0.6667, 0.1667, 0.4461], ["Si", 0.8333, 0.5, 0.4461], ["Si", 0.0, 0.8333, 0.4461], ["Si", 0.0, 0.3333, 0.4461], ["C", 1.0, 0.5, 0.4321], ["C", 0.1667, 0.8333, 0.4321], ["C", 0.0, 0.0, 0.4321], ["C", 0.1667, 0.3333, 0.4321], ["C", 0.3333, 0.6667, 0.4321], ["C", 0.3333, 0.1667, 0.4321], ["C", 0.5, 0.5, 0.4321], ["C", 0.6667, 0.8333, 0.4321], ["C", 0.5, 1.0, 0.4321], ["C", 0.6667, 0.3333, 0.4321], ["C", 0.8333, 0.6667, 0.4321], ["C", 0.8333, 0.1667, 0.4321], ["Si", 1.0, 0.5, 0.3895], ["Si", 0.1667, 0.8333, 0.3895], ["Si", 0.0, 0.0, 0.3895], ["Si", 0.1667, 0.3333, 0.3895], ["Si", 0.3333, 0.6667, 0.3895], ["Si", 0.3333, 0.1667, 0.3895], ["Si", 0.5, 0.5, 0.3895], ["Si", 0.6667, 0.8333, 0.3895], ["Si", 0.5, 1.0, 0.3895], ["Si", 0.6667, 0.3333, 0.3895], ["Si", 0.8333, 0.6667, 0.3895], ["Si", 0.8333, 0.1667, 0.3895], ["C", 0.1667, 0.6667, 0.3754], ["C", 0.3333, 0.0, 0.3754], ["C", 0.1667, 0.1667, 0.3754], ["C", 0.3333, 0.5, 0.3754], ["C", 0.5, 0.8333, 0.3754], ["C", 0.5, 0.3333, 0.3754], ["C", 0.6667, 0.6667, 0.3754], ["C", 0.8333, 0.0, 0.3754], ["C", 0.6667, 0.1667, 0.3754], ["C", 0.8333, 0.5, 0.3754], ["C", 0.0, 0.8333, 0.3754], ["C", 0.0, 0.3333, 0.3754], ["H", 0.1667, 0.6667, 0.3513], ["H", 0.3333, 0.0, 0.3513], ["H", 0.1667, 0.1667, 0.3513], ["H", 0.3333, 0.5, 0.3513], ["H", 0.5, 0.8333, 0.3513], ["H", 0.5, 0.3333, 0.3513], ["H", 0.6667, 0.6667, 0.3513], ["H", 0.8333, 0.0, 0.3513], ["H", 0.6667, 0.1667, 0.3513], ["H", 0.8333, 0.5, 0.3513], ["H", 0.0, 0.8333, 0.3513], ["H", 0.0, 0.3333, 0.3513], ["Si", 0.0031, 0.5053, 0.9992], ["Si", 0.1703, 0.8383, 0.9975], ["Si", 0.0061, 0.9989, 0.9994], ["Si", 0.1557, 0.325, 0.0001], ["Si", 0.3339, 0.6628, 0.9979], ["Si", 0.3342, 0.1709, 0.0015], ["Si", 0.5021, 0.5019, 0.9999], ["Si", 0.6707, 0.8363, 0.9991], ["Si", 0.4966, 0.9991, 0.001], ["Si", 0.6692, 0.3335, 0.0005], ["Si", 0.8318, 0.666, 0.9993], ["Si", 0.8292, 0.1684, 0.0001], ["C", 0.1704, 0.6707, 0.0126], ["C", 0.3317, 0.0014, 0.0144], ["C", 0.1656, 0.1659, 0.0151], ["C", 0.3303, 0.4951, 0.0129], ["C", 0.5006, 0.8318, 0.0129], ["C", 0.5039, 0.3368, 0.014], ["C", 0.6676, 0.6686, 0.0139], ["C", 0.8372, 0.0032, 0.0129], ["C", 0.6642, 0.1659, 0.0149], ["C", 0.8347, 0.5018, 0.0138], ["C", 0.0004, 0.8304, 0.013], ["C", 0.9958, 0.3354, 0.0139], ["Si", 0.1676, 0.6678, 0.0557], ["Si", 0.3324, 0.9996, 0.0566], ["Si", 0.1662, 0.1664, 0.0569], ["Si", 0.3327, 0.4991, 0.056], ["Si", 0.4999, 0.8326, 0.056], ["Si", 0.5008, 0.3342, 0.0566], ["Si", 0.667, 0.6672, 0.0565], ["Si", 0.8341, 0.0006, 0.056], ["Si", 0.6663, 0.1666, 0.057], ["Si", 0.8338, 0.5006, 0.0564], ["Si", 0.0003, 0.8326, 0.056], ["Si", 0.9992, 0.3339, 0.0565], ["C", 0.1667, 0.5, 0.0706], ["C", 0.3333, 0.8333, 0.0706], ["C", 0.1667, 1.0, 0.0706], ["C", 0.3333, 0.3333, 0.0706], ["C", 0.5, 0.6667, 0.0706], ["C", 0.5, 0.1667, 0.0706], ["C", 0.6667, 0.5, 0.0706], ["C", 0.8333, 0.8333, 0.0706], ["C", 0.6667, 1.0, 0.0706], ["C", 0.8333, 0.3333, 0.0706], ["C", 0.0, 0.6667, 0.0706], ["C", 0.0, 0.1667, 0.0706], ["Si", 0.1667, 0.5, 0.1132], ["Si", 0.3333, 0.8333, 0.1132], ["Si", 0.1667, 1.0, 0.1132], ["Si", 0.3333, 0.3333, 0.1132], ["Si", 0.5, 0.6667, 0.1132], ["Si", 0.5, 0.1667, 0.1132], ["Si", 0.6667, 0.5, 0.1132], ["Si", 0.8333, 0.8333, 0.1132], ["Si", 0.6667, 1.0, 0.1132], ["Si", 0.8333, 0.3333, 0.1132], ["Si", 0.0, 0.6667, 0.1132], ["Si", 0.0, 0.1667, 0.1132], ["C", 0.1667, 0.6667, 0.1273], ["C", 0.3333, 0.0, 0.1273], ["C", 0.1667, 0.1667, 0.1273], ["C", 0.3333, 0.5, 0.1273], ["C", 0.5, 0.8333, 0.1273], ["C", 0.5, 0.3333, 0.1273], ["C", 0.6667, 0.6667, 0.1273], ["C", 0.8333, 0.0, 0.1273], ["C", 0.6667, 0.1667, 0.1273], ["C", 0.8333, 0.5, 0.1273], ["C", 0.0, 0.8333, 0.1273], ["C", 0.0, 0.3333, 0.1273], ["Si", 0.1667, 0.6667, 0.1698], ["Si", 0.3333, 0.0, 0.1698], ["Si", 0.1667, 0.1667, 0.1698], ["Si", 0.3333, 0.5, 0.1698], ["Si", 0.5, 0.8333, 0.1698], ["Si", 0.5, 0.3333, 0.1698], ["Si", 0.6667, 0.6667, 0.1698], ["Si", 0.8333, 0.0, 0.1698], ["Si", 0.6667, 0.1667, 0.1698], ["Si", 0.8333, 0.5, 0.1698], ["Si", 0.0, 0.8333, 0.1698], ["Si", 0.0, 0.3333, 0.1698], ["C", 1.0, 0.5, 0.1838], ["C", 0.1667, 0.8333, 0.1838], ["C", 0.0, 0.0, 0.1838], ["C", 0.1667, 0.3333, 0.1838], ["C", 0.3333, 0.6667, 0.1838], ["C", 0.3333, 0.1667, 0.1838], ["C", 0.5, 0.5, 0.1838], ["C", 0.6667, 0.8333, 0.1838], ["C", 0.5, 1.0, 0.1838], ["C", 0.6667, 0.3333, 0.1838], ["C", 0.8333, 0.6667, 0.1838], ["C", 0.8333, 0.1667, 0.1838], ["Si", 1.0, 0.5, 0.2263], ["Si", 0.1667, 0.8333, 0.2263], ["Si", 0.0, 0.0, 0.2263], ["Si", 0.1667, 0.3333, 0.2263], ["Si", 0.3333, 0.6667, 0.2263], ["Si", 0.3333, 0.1667, 0.2263], ["Si", 0.5, 0.5, 0.2263], ["Si", 0.6667, 0.8333, 0.2263], ["Si", 0.5, 1.0, 0.2263], ["Si", 0.6667, 0.3333, 0.2263], ["Si", 0.8333, 0.6667, 0.2263], ["Si", 0.8333, 0.1667, 0.2263], ["C", 0.1667, 0.6667, 0.2405], ["C", 0.3333, 0.0, 0.2405], ["C", 0.1667, 0.1667, 0.2405], ["C", 0.3333, 0.5, 0.2405], ["C", 0.5, 0.8333, 0.2405], ["C", 0.5, 0.3333, 0.2405], ["C", 0.6667, 0.6667, 0.2405], ["C", 0.8333, 0.0, 0.2405], ["C", 0.6667, 0.1667, 0.2405], ["C", 0.8333, 0.5, 0.2405], ["C", 0.0, 0.8333, 0.2405], ["C", 0.0, 0.3333, 0.2405], ["H", 0.1667, 0.6667, 0.2646], ["H", 0.3333, 0.0, 0.2646], ["H", 0.1667, 0.1667, 0.2646], ["H", 0.3333, 0.5, 0.2646], ["H", 0.5, 0.8333, 0.2646], ["H", 0.5, 0.3333, 0.2646], ["H", 0.6667, 0.6667, 0.2646], ["H", 0.8333, 0.0, 0.2646], ["H", 0.6667, 0.1667, 0.2646], ["H", 0.8333, 0.5, 0.2646], ["H", 0.0, 0.8333, 0.2646], ["H", 0.0, 0.3333, 0.2646], ["Y", 0.2167, 0.7006, 0.9268], ["O", 0.9089, 0.3727, 0.7778], ["O", 0.6857, 0.3489, 0.6525], ["O", 0.8932, 0.0058, 0.7129], ["Y", 0.9132, 0.0687, 0.9354], ["O", 0.4925, 0.5149, 0.6535], ["O", 0.2086, 0.2349, 0.7726], ["O", 0.8875, 0.741, 0.7985], ["Hf", 0.6599, 0.677, 0.9326], ["Y", 0.5563, 0.3889, 0.6822], ["Y", 0.9048, 0.7252, 0.8738], ["O", 0.7786, 0.3215, 0.9051], ["O", 0.6728, 0.0989, 0.7824], ["Hf", 0.9054, 0.5461, 0.81], ["Hf", 0.3774, 0.8275, 0.736], ["O", 0.9956, 0.6033, 0.903], ["O", 0.5705, 0.8313, 0.7121], ["O", 0.4879, 0.5971, 0.904], ["Y", 0.2423, 0.9919, 0.6846], ["O", 0.0456, 0.9273, 0.7643], ["O", 0.9261, 0.485, 0.7205], ["O", 0.0045, 0.521, 0.962], ["O", 0.4436, 0.5738, 0.8274], ["O", 0.553, 0.8199, 0.8545], ["Hf", 0.7092, 0.9361, 0.7504], ["O", 0.7168, 0.548, 0.9059], ["O", 0.8865, 0.9111, 0.8496], ["O", 0.8104, 0.164, 0.9629], ["O", 0.9142, 0.3868, 0.8353], ["O", 0.4929, 0.0053, 0.9646], ["O", 0.8148, 0.6499, 0.9614], ["O", 0.2112, 0.1887, 0.9115], ["Hf", 0.8404, 0.4979, 0.9345], ["O", 0.7969, 0.1465, 0.6533], ["O", 0.7401, 0.5259, 0.8394], ["O", 0.7607, 0.5831, 0.7054], ["O", 0.4908, 0.0118, 0.6497], ["O", 0.5111, 0.5129, 0.9625], ["O", 0.8006, 0.843, 0.9051], ["Hf", 0.0651, 0.1025, 0.7423], ["Y", 0.3169, 0.5302, 0.6833], ["Hf", 0.8897, 0.6904, 0.7481], ["Hf", 0.0838, 0.4795, 0.7477], ["O", 0.0547, 0.6611, 0.7721], ["O", 0.419, 0.9639, 0.7028], ["O", 0.3505, 0.1821, 0.6545], ["Y", 0.1325, 0.131, 0.8646], ["O", 0.7543, 0.5029, 0.7727], ["O", 0.8358, 0.6728, 0.6525], ["O", 0.3425, 0.6865, 0.652], ["Y", 0.3042, 0.4046, 0.9347], ["O", 0.4317, 0.4648, 0.7145], ["O", 0.3588, 0.9026, 0.8203], ["Hf", 0.2695, 0.3913, 0.8076], ["O", 0.1844, 0.8562, 0.9601], ["O", 0.4575, 0.4252, 0.784], ["O", 0.1454, 0.9996, 0.8217], ["Hf", 0.8689, 0.2133, 0.8077], ["O", 0.9052, 0.0852, 0.7719], ["Hf", 0.5548, 0.9184, 0.8131], ["Y", 0.9792, 0.1932, 0.6809], ["O", 0.2011, 0.4962, 0.7847], ["O", 0.4913, 0.2026, 0.9175], ["O", 0.5021, 0.8264, 0.7696], ["O", 0.2014, 0.494, 0.9059], ["O", 0.391, 0.1395, 0.8604], ["O", 0.7135, 0.8631, 0.7994], ["Y", 0.5911, 0.3235, 0.8771], ["O", 0.6627, 0.8536, 0.6544], ["O", 0.0828, 0.3165, 0.7238], ["O", 0.7208, 0.0847, 0.8392], ["O", 0.1364, 0.808, 0.6535], ["O", 0.0214, 0.9944, 0.963], ["Hf", 0.9428, 0.9564, 0.8051], ["O", 0.003, 0.5018, 0.6536], ["O", 0.9484, 0.1548, 0.8867], ["O", 0.5319, 0.2736, 0.7268], ["Hf", 0.6077, 0.9924, 0.6814], ["O", 0.992, 0.006, 0.6555], ["Y", 0.6418, 0.6152, 0.8027], ["O", 0.6868, 0.3327, 0.9633], ["Hf", 0.3913, 0.3206, 0.7446], ["O", 0.305, 0.9285, 0.7604], ["O", 0.7538, 0.7708, 0.7454], ["O", 0.0629, 0.7148, 0.8348], ["Hf", 0.2723, 0.0521, 0.9299], ["O", 0.0328, 0.1825, 0.8212], ["Hf", 0.7461, 0.9611, 0.8735], ["Y", 0.0016, 0.3866, 0.8806], ["O", 0.6812, 0.0184, 0.9104], ["O", 0.6874, 0.8365, 0.9621], ["Hf", 0.6298, 0.1411, 0.935], ["O", 0.2386, 0.631, 0.7205], ["O", 0.1235, 0.3, 0.964], ["O", 0.025, 0.7947, 0.7089], ["O", 0.3337, 0.1835, 0.9653], ["Hf", 0.2804, 0.9148, 0.8643], ["Y", 0.7826, 0.7958, 0.6884], ["Hf", 0.1723, 0.8609, 0.7951], ["O", 0.2334, 0.1524, 0.716], ["Hf", 0.9501, 0.615, 0.6822], ["O", 0.33, 0.6471, 0.9614], ["Hf", 0.3722, 0.6043, 0.8687], ["Y", 0.7225, 0.2886, 0.7456], ["O", 0.2751, 0.7187, 0.8725], ["O", 0.1682, 0.3439, 0.654], ["O", 0.1158, 0.9231, 0.8861], ["O", 0.3435, 0.9289, 0.908], ["O", 0.2223, 0.3877, 0.8541], ["O", 0.7233, 0.1167, 0.7178]]}, "structure_after_r2scan": {"lattice_angstrom": [[9.228, 5.328, 0.0], [-9.228, 5.328, 0.0], [0.0, 0.0, 44.496]], "sites_fractional": [["Si", 0.999, 0.4989, 0.6159], ["Si", 0.1614, 0.8285, 0.6157], ["Si", 0.9965, 0.0003, 0.6176], ["Si", 0.1655, 0.3343, 0.6162], ["Si", 0.3324, 0.6694, 0.6168], ["Si", 0.335, 0.171, 0.6169], ["Si", 0.4974, 0.5022, 0.6164], ["Si", 0.6648, 0.8373, 0.6164], ["Si", 0.4954, 0.0011, 0.6144], ["Si", 0.6674, 0.3334, 0.6157], ["Si", 0.8335, 0.6667, 0.6146], ["Si", 0.8267, 0.1631, 0.6146], ["C", 0.1651, 0.6656, 0.6017], ["C", 0.3277, 0.9992, 0.6023], ["C", 0.1651, 0.1667, 0.6032], ["C", 0.3315, 0.5013, 0.6022], ["C", 0.4988, 0.8348, 0.6019], ["C", 0.5004, 0.3363, 0.6022], ["C", 0.6658, 0.6691, 0.6029], ["C", 0.8321, 0.9993, 0.6015], ["C", 0.6632, 0.1662, 0.6009], ["C", 0.8336, 0.5005, 0.6014], ["C", 0.9987, 0.8351, 0.6021], ["C", 0.9969, 0.3315, 0.6024], ["Si", 0.1665, 0.6664, 0.5594], ["Si", 0.3319, 0.9997, 0.5595], ["Si", 0.1662, 0.1664, 0.56], ["Si", 0.3329, 0.5, 0.5596], ["Si", 0.4999, 0.8334, 0.5594], ["Si", 0.4999, 0.3339, 0.5597], ["Si", 0.6663, 0.6672, 0.5597], ["Si", 0.8332, 0.9995, 0.5593], ["Si", 0.666, 0.1666, 0.5589], ["Si", 0.8335, 0.5, 0.5592], ["Si", 0.0, 0.8341, 0.5595], ["Si", 0.9995, 0.333, 0.5595], ["C", 0.1667, 0.5, 0.5453], ["C", 0.3333, 0.8333, 0.5453], ["C", 0.1667, 1.0, 0.5453], ["C", 0.3333, 0.3333, 0.5453], ["C", 0.5, 0.6667, 0.5453], ["C", 0.5, 0.1667, 0.5453], ["C", 0.6667, 0.5, 0.5453], ["C", 0.8333, 0.8333, 0.5453], ["C", 0.6667, 1.0, 0.5453], ["C", 0.8333, 0.3333, 0.5453], ["C", 0.0, 0.6667, 0.5453], ["C", 0.0, 0.1667, 0.5453], ["Si", 0.1667, 0.5, 0.5027], ["Si", 0.3333, 0.8333, 0.5027], ["Si", 0.1667, 1.0, 0.5027], ["Si", 0.3333, 0.3333, 0.5027], ["Si", 0.5, 0.6667, 0.5027], ["Si", 0.5, 0.1667, 0.5027], ["Si", 0.6667, 0.5, 0.5027], ["Si", 0.8333, 0.8333, 0.5027], ["Si", 0.6667, 1.0, 0.5027], ["Si", 0.8333, 0.3333, 0.5027], ["Si", 0.0, 0.6667, 0.5027], ["Si", 0.0, 0.1667, 0.5027], ["C", 0.1667, 0.6667, 0.4885], ["C", 0.3333, 0.0, 0.4885], ["C", 0.1667, 0.1667, 0.4885], ["C", 0.3333, 0.5, 0.4885], ["C", 0.5, 0.8333, 0.4885], ["C", 0.5, 0.3333, 0.4885], ["C", 0.6667, 0.6667, 0.4885], ["C", 0.8333, 0.0, 0.4885], ["C", 0.6667, 0.1667, 0.4885], ["C", 0.8333, 0.5, 0.4885], ["C", 0.0, 0.8333, 0.4885], ["C", 0.0, 0.3333, 0.4885], ["Si", 0.1667, 0.6667, 0.4461], ["Si", 0.3333, 0.0, 0.4461], ["Si", 0.1667, 0.1667, 0.4461], ["Si", 0.3333, 0.5, 0.4461], ["Si", 0.5, 0.8333, 0.4461], ["Si", 0.5, 0.3333, 0.4461], ["Si", 0.6667, 0.6667, 0.4461], ["Si", 0.8333, 0.0, 0.4461], ["Si", 0.6667, 0.1667, 0.4461], ["Si", 0.8333, 0.5, 0.4461], ["Si", 0.0, 0.8333, 0.4461], ["Si", 0.0, 0.3333, 0.4461], ["C", 1.0, 0.5, 0.4321], ["C", 0.1667, 0.8333, 0.4321], ["C", 0.0, 0.0, 0.4321], ["C", 0.1667, 0.3333, 0.4321], ["C", 0.3333, 0.6667, 0.4321], ["C", 0.3333, 0.1667, 0.4321], ["C", 0.5, 0.5, 0.4321], ["C", 0.6667, 0.8333, 0.4321], ["C", 0.5, 1.0, 0.4321], ["C", 0.6667, 0.3333, 0.4321], ["C", 0.8333, 0.6667, 0.4321], ["C", 0.8333, 0.1667, 0.4321], ["Si", 1.0, 0.5, 0.3895], ["Si", 0.1667, 0.8333, 0.3895], ["Si", 0.0, 0.0, 0.3895], ["Si", 0.1667, 0.3333, 0.3895], ["Si", 0.3333, 0.6667, 0.3895], ["Si", 0.3333, 0.1667, 0.3895], ["Si", 0.5, 0.5, 0.3895], ["Si", 0.6667, 0.8333, 0.3895], ["Si", 0.5, 1.0, 0.3895], ["Si", 0.6667, 0.3333, 0.3895], ["Si", 0.8333, 0.6667, 0.3895], ["Si", 0.8333, 0.1667, 0.3895], ["C", 0.1667, 0.6667, 0.3754], ["C", 0.3333, 0.0, 0.3754], ["C", 0.1667, 0.1667, 0.3754], ["C", 0.3333, 0.5, 0.3754], ["C", 0.5, 0.8333, 0.3754], ["C", 0.5, 0.3333, 0.3754], ["C", 0.6667, 0.6667, 0.3754], ["C", 0.8333, 0.0, 0.3754], ["C", 0.6667, 0.1667, 0.3754], ["C", 0.8333, 0.5, 0.3754], ["C", 0.0, 0.8333, 0.3754], ["C", 0.0, 0.3333, 0.3754], ["H", 0.1667, 0.6667, 0.3513], ["H", 0.3333, 0.0, 0.3513], ["H", 0.1667, 0.1667, 0.3513], ["H", 0.3333, 0.5, 0.3513], ["H", 0.5, 0.8333, 0.3513], ["H", 0.5, 0.3333, 0.3513], ["H", 0.6667, 0.6667, 0.3513], ["H", 0.8333, 0.0, 0.3513], ["H", 0.6667, 0.1667, 0.3513], ["H", 0.8333, 0.5, 0.3513], ["H", 0.0, 0.8333, 0.3513], ["H", 0.0, 0.3333, 0.3513], ["Si", 0.0055, 0.504, 0.9996], ["Si", 0.1721, 0.8362, 0.9979], ["Si", 0.0047, 0.9967, 0.0003], ["Si", 0.1584, 0.3253, 0.9998], ["Si", 0.3361, 0.6622, 0.9982], ["Si", 0.3343, 0.1701, 0.002], ["Si", 0.5047, 0.5012, 1.0], ["Si", 0.6701, 0.8339, 0.9993], ["Si", 0.4984, 0.0006, 0.0015], ["Si", 0.671, 0.332, 0.0003], ["Si", 0.8333, 0.6646, 0.0], ["Si", 0.8294, 0.1659, 0.9998], ["C", 0.1722, 0.6694, 0.0129], ["C", 0.3324, 0.0009, 0.0146], ["C", 0.1659, 0.1654, 0.0153], ["C", 0.3323, 0.4945, 0.0129], ["C", 0.5013, 0.8322, 0.0129], ["C", 0.5052, 0.3353, 0.0139], ["C", 0.669, 0.6676, 0.0142], ["C", 0.8364, 0.0012, 0.0132], ["C", 0.6661, 0.1655, 0.015], ["C", 0.8362, 0.5003, 0.0138], ["C", 0.002, 0.8289, 0.0133], ["C", 0.9973, 0.3336, 0.0136], ["Si", 0.1679, 0.6676, 0.0559], ["Si", 0.3323, 0.9995, 0.0567], ["Si", 0.1662, 0.1665, 0.057], ["Si", 0.3328, 0.4986, 0.0559], ["Si", 0.5001, 0.8327, 0.056], ["Si", 0.5013, 0.3339, 0.0566], ["Si", 0.6671, 0.6669, 0.0565], ["Si", 0.8338, 0.0004, 0.0561], ["Si", 0.6667, 0.1666, 0.0569], ["Si", 0.8339, 0.5001, 0.0564], ["Si", 0.0005, 0.8322, 0.0562], ["Si", 0.9993, 0.3333, 0.0563], ["C", 0.1667, 0.5, 0.0706], ["C", 0.3333, 0.8333, 0.0706], ["C", 0.1667, 1.0, 0.0706], ["C", 0.3333, 0.3333, 0.0706], ["C", 0.5, 0.6667, 0.0706], ["C", 0.5, 0.1667, 0.0706], ["C", 0.6667, 0.5, 0.0706], ["C", 0.8333, 0.8333, 0.0706], ["C", 0.6667, 1.0, 0.0706], ["C", 0.8333, 0.3333, 0.0706], ["C", 0.0, 0.6667, 0.0706], ["C", 0.0, 0.1667, 0.0706], ["Si", 0.1667, 0.5, 0.1132], ["Si", 0.3333, 0.8333, 0.1132], ["Si", 0.1667, 1.0, 0.1132], ["Si", 0.3333, 0.3333, 0.1132], ["Si", 0.5, 0.6667, 0.1132], ["Si", 0.5, 0.1667, 0.1132], ["Si", 0.6667, 0.5, 0.1132], ["Si", 0.8333, 0.8333, 0.1132], ["Si", 0.6667, 1.0, 0.1132], ["Si", 0.8333, 0.3333, 0.1132], ["Si", 0.0, 0.6667, 0.1132], ["Si", 0.0, 0.1667, 0.1132], ["C", 0.1667, 0.6667, 0.1273], ["C", 0.3333, 0.0, 0.1273], ["C", 0.1667, 0.1667, 0.1273], ["C", 0.3333, 0.5, 0.1273], ["C", 0.5, 0.8333, 0.1273], ["C", 0.5, 0.3333, 0.1273], ["C", 0.6667, 0.6667, 0.1273], ["C", 0.8333, 0.0, 0.1273], ["C", 0.6667, 0.1667, 0.1273], ["C", 0.8333, 0.5, 0.1273], ["C", 0.0, 0.8333, 0.1273], ["C", 0.0, 0.3333, 0.1273], ["Si", 0.1667, 0.6667, 0.1698], ["Si", 0.3333, 0.0, 0.1698], ["Si", 0.1667, 0.1667, 0.1698], ["Si", 0.3333, 0.5, 0.1698], ["Si", 0.5, 0.8333, 0.1698], ["Si", 0.5, 0.3333, 0.1698], ["Si", 0.6667, 0.6667, 0.1698], ["Si", 0.8333, 0.0, 0.1698], ["Si", 0.6667, 0.1667, 0.1698], ["Si", 0.8333, 0.5, 0.1698], ["Si", 0.0, 0.8333, 0.1698], ["Si", 0.0, 0.3333, 0.1698], ["C", 1.0, 0.5, 0.1838], ["C", 0.1667, 0.8333, 0.1838], ["C", 0.0, 0.0, 0.1838], ["C", 0.1667, 0.3333, 0.1838], ["C", 0.3333, 0.6667, 0.1838], ["C", 0.3333, 0.1667, 0.1838], ["C", 0.5, 0.5, 0.1838], ["C", 0.6667, 0.8333, 0.1838], ["C", 0.5, 1.0, 0.1838], ["C", 0.6667, 0.3333, 0.1838], ["C", 0.8333, 0.6667, 0.1838], ["C", 0.8333, 0.1667, 0.1838], ["Si", 1.0, 0.5, 0.2263], ["Si", 0.1667, 0.8333, 0.2263], ["Si", 0.0, 0.0, 0.2263], ["Si", 0.1667, 0.3333, 0.2263], ["Si", 0.3333, 0.6667, 0.2263], ["Si", 0.3333, 0.1667, 0.2263], ["Si", 0.5, 0.5, 0.2263], ["Si", 0.6667, 0.8333, 0.2263], ["Si", 0.5, 1.0, 0.2263], ["Si", 0.6667, 0.3333, 0.2263], ["Si", 0.8333, 0.6667, 0.2263], ["Si", 0.8333, 0.1667, 0.2263], ["C", 0.1667, 0.6667, 0.2405], ["C", 0.3333, 0.0, 0.2405], ["C", 0.1667, 0.1667, 0.2405], ["C", 0.3333, 0.5, 0.2405], ["C", 0.5, 0.8333, 0.2405], ["C", 0.5, 0.3333, 0.2405], ["C", 0.6667, 0.6667, 0.2405], ["C", 0.8333, 0.0, 0.2405], ["C", 0.6667, 0.1667, 0.2405], ["C", 0.8333, 0.5, 0.2405], ["C", 0.0, 0.8333, 0.2405], ["C", 0.0, 0.3333, 0.2405], ["H", 0.1667, 0.6667, 0.2646], ["H", 0.3333, 0.0, 0.2646], ["H", 0.1667, 0.1667, 0.2646], ["H", 0.3333, 0.5, 0.2646], ["H", 0.5, 0.8333, 0.2646], ["H", 0.5, 0.3333, 0.2646], ["H", 0.6667, 0.6667, 0.2646], ["H", 0.8333, 0.0, 0.2646], ["H", 0.6667, 0.1667, 0.2646], ["H", 0.8333, 0.5, 0.2646], ["H", 0.0, 0.8333, 0.2646], ["H", 0.0, 0.3333, 0.2646], ["Y", 0.2328, 0.6965, 0.9265], ["O", 0.93, 0.3518, 0.776], ["O", 0.6762, 0.3348, 0.652], ["O", 0.9193, 0.0015, 0.7166], ["Y", 0.9398, 0.088, 0.9356], ["O", 0.4953, 0.5095, 0.6536], ["O", 0.2246, 0.2051, 0.7702], ["O", 0.9085, 0.7189, 0.8103], ["Hf", 0.6775, 0.6813, 0.9333], ["Y", 0.5953, 0.42, 0.6833], ["Y", 0.94, 0.7169, 0.8714], ["O", 0.7793, 0.3217, 0.9053], ["O", 0.7155, 0.0816, 0.7726], ["Hf", 0.9158, 0.5121, 0.8111], ["Hf", 0.4248, 0.8333, 0.7387], ["O", 0.0127, 0.589, 0.9035], ["O", 0.6239, 0.8591, 0.7143], ["O", 0.5031, 0.5636, 0.9043], ["Y", 0.2943, 0.9991, 0.6822], ["O", 0.0687, 0.8827, 0.77], ["O", 0.965, 0.5207, 0.7216], ["O", 0.0124, 0.5208, 0.9623], ["O", 0.4576, 0.6077, 0.8227], ["O", 0.5883, 0.7893, 0.862], ["Hf", 0.7416, 0.909, 0.7547], ["O", 0.7532, 0.5682, 0.9051], ["O", 0.93, 0.9198, 0.8539], ["O", 0.8109, 0.1592, 0.9626], ["O", 0.9179, 0.3453, 0.8343], ["O", 0.4937, 0.0148, 0.9652], ["O", 0.8195, 0.6474, 0.962], ["O", 0.2027, 0.1623, 0.9136], ["Hf", 0.849, 0.4962, 0.9356], ["O", 0.809, 0.1452, 0.6513], ["O", 0.7469, 0.4904, 0.84], ["O", 0.7946, 0.6026, 0.7048], ["O", 0.4878, 0.0039, 0.6513], ["O", 0.5179, 0.5113, 0.9628], ["O", 0.8185, 0.8547, 0.9083], ["Hf", 0.0923, 0.0388, 0.7424], ["Y", 0.3149, 0.514, 0.6838], ["Hf", 0.92, 0.6684, 0.7468], ["Hf", 0.1132, 0.4856, 0.7477], ["O", 0.0704, 0.6375, 0.7753], ["O", 0.4654, 0.9842, 0.7078], ["O", 0.3468, 0.1774, 0.6535], ["Y", 0.1592, 0.1248, 0.8656], ["O", 0.7796, 0.4915, 0.7733], ["O", 0.8417, 0.6676, 0.6521], ["O", 0.3356, 0.6747, 0.6531], ["Y", 0.3188, 0.3847, 0.9345], ["O", 0.4472, 0.4657, 0.715], ["O", 0.3854, 0.8719, 0.8249], ["Hf", 0.2853, 0.3636, 0.8058], ["O", 0.1912, 0.8515, 0.9602], ["O", 0.4725, 0.4052, 0.7848], ["O", 0.1726, 0.9654, 0.8266], ["Hf", 0.8861, 0.182, 0.8045], ["O", 0.9429, 0.0493, 0.7738], ["Hf", 0.5555, 0.8359, 0.8181], ["Y", 0.9855, 0.1929, 0.6837], ["O", 0.2182, 0.4714, 0.7835], ["O", 0.4953, 0.2176, 0.9191], ["O", 0.5296, 0.7924, 0.7716], ["O", 0.2151, 0.4716, 0.9016], ["O", 0.4216, 0.1383, 0.8614], ["O", 0.7445, 0.8404, 0.803], ["Y", 0.5991, 0.3429, 0.8784], ["O", 0.6668, 0.8512, 0.6543], ["O", 0.1224, 0.354, 0.7174], ["O", 0.7309, 0.0404, 0.8344], ["O", 0.1462, 0.8126, 0.6534], ["O", 0.0162, 0.9881, 0.9642], ["Hf", 0.9719, 0.9309, 0.8091], ["O", 0.0001, 0.5035, 0.653], ["O", 0.9716, 0.1634, 0.8856], ["O", 0.5642, 0.289, 0.7261], ["Hf", 0.6332, 0.0058, 0.6804], ["O", 0.9819, 0.9965, 0.655], ["Y", 0.668, 0.5987, 0.8001], ["O", 0.6936, 0.3319, 0.963], ["Hf", 0.4077, 0.3133, 0.7429], ["O", 0.3319, 0.9016, 0.766], ["O", 0.7758, 0.7389, 0.7524], ["O", 0.0806, 0.6606, 0.8369], ["Hf", 0.2866, 0.0438, 0.932], ["O", 0.068, 0.1781, 0.8212], ["Hf", 0.7765, 0.9656, 0.875], ["Y", 0.9974, 0.3835, 0.8811], ["O", 0.7023, 0.0317, 0.9086], ["O", 0.6809, 0.8276, 0.9625], ["Hf", 0.6275, 0.1353, 0.9333], ["O", 0.2761, 0.647, 0.7229], ["O", 0.1319, 0.3017, 0.9633], ["O", 0.0569, 0.8231, 0.7104], ["O", 0.3314, 0.1828, 0.9656], ["Hf", 0.3299, 0.9251, 0.8674], ["Y", 0.8106, 0.8138, 0.6855], ["Hf", 0.1978, 0.8238, 0.8006], ["O", 0.2632, 0.1382, 0.716], ["Hf", 0.9834, 0.6396, 0.6805], ["O", 0.3361, 0.6472, 0.9617], ["Hf", 0.3949, 0.588, 0.8701], ["Y", 0.7432, 0.2711, 0.7437], ["O", 0.3194, 0.724, 0.878], ["O", 0.1629, 0.3375, 0.6533], ["O", 0.1527, 0.9056, 0.8886], ["O", 0.3961, 0.9491, 0.9112], ["O", 0.3086, 0.368, 0.8523], ["O", 0.7797, 0.1654, 0.707]]}, "definitions": "The barrier for holes is the channel's valence edge less the insulator's, and that for electrons is the insulator's conduction edge less the channel's. By our own rule, the glass's valence edge passes over one filled level for every 20 anions, which in oxides usually puts it 0.2 to 0.7 eV under the highest, and with nitrogen can put it further. Its conduction edge passes over up to as many empty levels that are spread over fewer than ten atoms.", "run_times": ["r²SCAN and HSE06 on the channel's crystal (8 atoms): 8 s on 16 vCPUs (Intel Xeon).", "melt, quench and vibrations of the glass with PET-MAD, 6 runs (98 atoms): 840 to 2,574 s each on 4 vCPUs (AMD EPYC, Intel Xeon).", "r²SCAN relaxation of the glass in the DFT code, 6 runs (98 atoms): 110 to 1,325 s each on 16 vCPUs (AMD EPYC, Intel Xeon).", "levels of the glass in the DFT code, once with HSE06 and twice with dielectric-dependent PBE0, 6 runs (98 atoms): 412 to 1,794 s each on 16 vCPUs (AMD EPYC, Intel Xeon).", "melt and quench of the insulator on the channel with PET-MAD, 10 runs (278 atoms): 1,078 to 1,983 s each on 16 vCPUs (AMD EPYC).", "r²SCAN relaxation of the stack in the DFT code, 10 runs (374 atoms): 321 to 508 s each on 16 vCPUs (Intel Xeon)."]}